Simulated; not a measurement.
{"step": "MoO2Br2* → MoO2Br* + Br*", "covered_by": "Br*, 7 in the cell, or 6.3 a nm²", "face": "Mo(321)", "about": "Part of a network of reactions for the thermal atomic layer deposition of Mo on itself. The slab was cut from the crystal at rev-vdW-DF2's lattice (a = 3.149 Å), and is 8.2 Å thick, with its lowest 45% of atoms held. It has narrow (110) terraces, between close-packed steps. In rev-vdW-DF2's tests of this slab with Cl, CO and an adatom, a finer k-mesh than the energies' moved an energy of adsorption by up to 0.02 eV (0.9%), a wider cell (where the site was the same) by 0.010 eV (0.5%), and more held layers by 0.007 eV (0.4%), where the percentages are of those energies' mean size.", "method": "Plane-wave PAW DFT in our DFT code. rev-vdW-DF2 made the structures and vibrations, from starts that learned potentials proposed, and r²SCAN+rVV10, optB88-vdW and RPBE are single points on those structures. optB88-vdW is close kin to rev-vdW-DF2, so their agreement shows little. RPBE has no dispersion, so it binds large fragments too weakly, to the slab and to each other. A star marks what is adsorbed. Energies are electronic, with no zero-point energy unless they say so. PET-MAD ran with D3 dispersion. The slab is Mo66, with its lowest 30 atoms held, in a cell of 1.11 nm² by 25 Å, with a dipole correction. Its k-mesh is 2×2 shifted for structures and 3×3 for energies, which are extrapolated from a Gaussian smearing of 0.2 eV. Each energy had a search for lower electronic states. rev-vdW-DF2's also tested for a magnet, and the other methods have spin only where it found one. In a bond or a structure the slab's atoms are marked (s) and the layer's (l), and z is from the slab's highest atom under the layer alone. Atoms count as bonded within 1.22 times the sum of their covalent radii plus 0.1 Å, and hollows of different stacking aren't told apart. Wavenumbers are with the slab held still, so by the reduced mass the stretch of a bond to one of its atoms is too low, by up to about half where that atom is much the lighter. The layer is held still too, so the stretch of a heavy atom's bond to one of its light atoms can be several times too low. The layer's copies are spectators, and whatever the equation names is added to them. Every structure has that same count, which stay whole on the slab but are arranged anew, and its energy is taken against the layer alone, as its own search arranged it, which needn't be the lowest way. What is added can squeeze the spectators into the rest of a small cell, which can cost more than on a wide face at this coverage. Only a metal atom that is added, bare or in a complex, may bond to spectators, and not if one of its ligands is their like. Any other bond to one counts as another species, and so as another step. Whether such a layer would form, or last at a process's temperature, isn't tested here. Each reactant and product is at its lowest found, in a cell of its own with the whole layer. But MoO2Br2* was sought by landing the free molecule, so a lower form may lie behind a barrier. A path may pass through such a form, and the values still count from the given one.", "the_layer_alone_in_rev-vdW-DF2": {"copies_by_their_bonds": {"Br to 3 Mo": 4, "Br to 2 Mo": 3}}, "search": "The learned potential PET-MAD began 18 scans and 40 guesses with the bonds half made, tried tops in 80 further arrangements of the spectators, and refined the lowest. DFT tried 2 of its lowest paths, and a lower one may exist. Moves between sites, of the spectators too, are taken to be faster than the step.", "known_errors": ["Against 15 barriers of small molecules on Ru, Rh, Ir and NiAl, derived from measurements (three are those of functionals that match molecular beams, one of them RPBE), the mean absolute error was 0.41 eV (46% of the mean size) in rev-vdW-DF2, 0.50 (55%) in r²SCAN+rVV10, 0.35 (39%) in optB88-vdW and 0.16 (18%) in RPBE. On average rev-vdW-DF2 put the 7 from the gas 0.56 eV (77%) too low, the 5 splittings on the surface 0.29 eV (31%) too low and the 3 recombinations 0.28 eV (22%) too high. In rev-vdW-DF2, 29 differences between them of over 0.2 eV (0.87 on average) were 58% off, and 86% had the right sign. So rev-vdW-DF2 missed our pass mark (0.2 eV and 25%, with differences under 50% off and 85% right in sign). RPBE met it. Trends between faces are barely tested. No measured case had a halogen, a precursor or a large ligand, or was on Mo or a silicide.", "In all 26 whole reactions that were checked against tabulated enthalpies (of metal halides, carbonyls and RuO₄), all four methods put the way from the gaseous precursor to the film too far uphill, by a mean 1.6 to 1.9 eV a molecule (47% to 57% of the mean size). Their spread doesn't show this error, and how it's shared among the steps is unknown.", "That check is of clean faces. Among spectators only two values were checked, water's binding among O on Ru and CO's barrier to burning among O on Rh (with 0.44 of a layer, against the measured 0.5), and the mean absolute error was 0.18 eV (20% of the mean size) in rev-vdW-DF2, 0.33 (37%) in r²SCAN+rVV10, 0.18 (21%) in optB88-vdW and 0.27 (30%) in RPBE. These are too few for a pass.", "A lower arrangement may exist. A fragment that is no step's reactant has seldom had such a start.", "Of 161 random states and tops on covered faces, a search twice as long from another seed found one lower by over 0.1 eV for 29 (18%), by 1.12 eV at most, and only a higher one for 25. It found one for 1 of the 2 that had none.", "In 14 random cases with no spin in the narrower cells, VASP's r²SCAN+rVV10 gave the saddles' heights over their two ends within 0.008 eV of this program's on average (1.0% of their mean size), and 0.04 eV at worst."], "outcome": "The top is a saddle that was converged on DFT's forces, with a negative curvature along its mode. DFT relaxations from its two sides gave the structures before and after it. Those could stop at 0.05 eV/Å, so either may be a shelf and no true minimum.", "top_above_the_reactants_eV": {"covered": {"rev-vdW-DF2": 0.39, "r²SCAN+rVV10": 0.44, "optB88-vdW": 0.38, "RPBE": 0.42, "range": "0.06 eV, 15% of their mean size (0.06 eV without RPBE)"}}, "top_above_the_free_molecule_eV": {"covered": {"rev-vdW-DF2": -3.18, "r²SCAN+rVV10": -3.71, "optB88-vdW": -3.03, "RPBE": -0.41, "range": "3.30 eV, 128% of their mean size (0.68 eV without RPBE)", "signs": "agree"}}, "entrance": "PET-MAD pressed the molecule through the layer onto the slab and lifted it off in several ways, and DFT relaxed only the highest point of the lowest one or two, with the height of its centre held and springs that keep its bonds from stretching far, which can raise it. A point whose layer then moved by over 0.8 Å is passed over, so the easiest way in may be lower. It lay 5.5 Å from the slab, and at -0.16 eV against the free molecule in rev-vdW-DF2. So no clear barrier over the gas was seen, but the potential may hide one further in.", "rates": {"about": "By transition-state theory, at kT/h over the highest in free energy of the top and the two sides, with no tunnelling, diffusion or count of equivalent paths. Where two fragments meet, a constant is per site, and is to be multiplied by both coverages. The adsorbate's atoms vibrate harmonically on a rigid slab, with imaginary modes and those under 50 cm⁻¹ raised to that, which understates the entropy of what is loosely bound. They leave out the layer's own vibrations and the entropy of its arrangements. The products apart have no energy here, so no rise to them is counted.", "°C": [200, 300, 400], "forward": {"rev-vdW-DF2_zero_point_change_to_the_top_eV": -0.01, "rev-vdW-DF2_prefactor_over_the_top_at_300_°C_per_s": "2.9e+12", "log10_rate_constant_per_s": {"rev-vdW-DF2": [8.3, 9.1, 9.6], "r²SCAN+rVV10": [7.8, 8.6, 9.2], "optB88-vdW": [8.5, 9.2, 9.7], "RPBE": [8.1, 8.8, 9.4], "range": [0.7, 0.6, 0.5], "range_without_RPBE": [0.7, 0.6, 0.5]}}, "from_the_gas": {"about": "Of an ideal gas that is trapped at every collision, and then either leaves or takes this step, on 15 sites a nm². It assumes a free way to where the path begins, which may be a ready hole in the layer, so the real chance may be orders of magnitude lower.", "collisions_per_site_and_s_at_10_Pa": [4800.0, 4300.0, 4000.0], "log10_chance_per_collision_if_the_way_in_is_free": {"rev-vdW-DF2": [0.0, 0.0, 0.0], "r²SCAN+rVV10": [0.0, 0.0, 0.0], "optB88-vdW": [0.0, 0.0, 0.0], "RPBE": [-2.4, -3.0, -3.4], "range": [2.4, 3.0, 3.4], "range_without_RPBE": [0.0, 0.0, 0.0]}}}, "in_rev-vdW-DF2": {"apart": {"MoO2Br2*": "Mo to 5 Mo; Br to 2 Mo; O to 2 Mo; O to 3 Mo", "Br*": "Br to 3 Mo"}, "along_the_path": {"before": {"eV_against_the_top_on_the_structures_mesh": -0.3, "parting_Mo1–Br3_Å": 2.85, "bonded": "Mo to 5 Mo; Br to 2 Mo; O to 2 Mo; O to 3 Mo"}, "top": {"eV_against_the_top_on_the_structures_mesh": 0.0, "parting_Mo1–Br3_Å": 3.53, "bonded": "Mo to 5 Mo; Br to 2 Mo; O to 2 Mo; O to 3 Mo"}, "after": {"eV_against_the_top_on_the_structures_mesh": 0.0, "parting_Mo1–Br3_Å": 3.64, "bonded": "Mo to 5 Mo; Br to 2 Mo; O to 2 Mo; O to 3 Mo"}}, "at_the_top": {"bonds_to_the_slab_Å": {"Mo1–Mo(s)": [2.6, 2.61, 2.65, 3.09, 3.37], "Br3–Mo(s)": [2.62, 2.63], "O4–Mo(s)": [2.01, 2.04], "O5–Mo(s)": [2.09, 2.14, 2.15]}, "own_bonds_Å": {"Mo1–Br2": 2.47, "Mo1–O4": 1.99, "Mo1–O5": 2.0}, "bader_charge_e": -1.98, "bader_charges_e": {"Mo1": 1.09, "Br2": -0.45, "Br3": -0.45, "O4": -1.04, "O5": -1.13}, "work_function_eV": {"the_layer_alone": 4.72, "with_it": 5.14}, "wavenumbers_cm-1": "43 52 64 86 107 130 153 168 248 333 360 379 479 535 564", "to_the_nearest_spectators_Å": ["O5–Br(l) 2.86", "O4–Br(l) 2.91", "O4–Br(l) 3.45"], "structure_Å": "Mo1 0.00 0.00 0.78; Br2 1.08 0.38 2.96; Br3 -3.13 -0.67 2.25; O4 -0.45 -1.86 1.32; O5 -0.65 1.78 0.16; Mo(s) 0.24 -0.80 -1.69; Mo(s) -1.76 1.07 -1.53; Mo(s) 1.23 1.68 -0.86; Mo(s) 0.21 -3.28 0.05; Mo(s) -1.99 -1.51 0.04; Mo(s) -3.82 0.39 -0.06; Mo(s) -0.76 3.66 -0.74; Br(l) -0.01 4.03 1.82; Br(l) 1.33 -3.96 2.29; Br(l) -1.99 -4.94 1.38"}}, "notes": ["The clean face's top is no saddle."], "doubts": ["Some of these results are doubtful; see the notes after them."], "notes_on_the_results": {"doubts": ["In rev-vdW-DF2 1 of 5 starts of MoO2Br2* on the clean face didn't stay as they were. The lowest of those became MoO2Br* + Br*, 0.12 eV below the given state, which may be short-lived.", "On PET-MAD 83 of 112 starts of MoO2Br2* on the clean face broke up, so it may split as it lands. Its state is only the lowest that stayed whole.", "On a rigid slab the saddle has no imaginary mode, so its lowest one is left out of the rates."]}, "run_times": ["a search for a fragment's layers with the learned potential PET-MAD (80 atoms): 1,200 s on 16 vCPUs (AMD EPYC).", "anneals by molecular dynamics, and relaxations with a learned potential, and not DFT (73 atoms): 96 s on one shared H100.", "relaxations with a learned potential, and not DFT (73 atoms): 1 s on one shared H100.", "rev-vdW-DF2 relaxation of a slab in our DFT code, 5 runs (73 atoms): 66 to 184 s each on 16 vCPUs (AMD EPYC, Intel Xeon).", "rev-vdW-DF2 single point on a slab in our DFT code, with a search for lower electronic states, 3 runs (73 to 78 atoms): 28 to 418 s each on 16 vCPUs (AMD EPYC).", "a search for a fragment's poses with the learned potential PET-MAD (71 atoms): 907 s on 16 vCPUs (Intel Xeon).", "a search for a step's saddles with the learned potential PET-MAD, 2 runs (71 to 78 atoms): 299 to 1,428 s each on 16 vCPUs (AMD EPYC, Intel Xeon).", "a search for a fragment's poses among spectators with the learned potential PET-MAD (78 atoms): 894 s on 16 vCPUs (Intel Xeon).", "rev-vdW-DF2 search for a saddle and its ends in our DFT code, with the learned potential PET-MAD choosing the steps (78 atoms): 567 s on 16 vCPUs (AMD EPYC).", "r²SCAN+rVV10 single point on a slab in our DFT code, with a search for lower electronic states, 2 runs (73 to 78 atoms): 178 to 239 s each on 16 vCPUs (AMD EPYC, Intel Xeon).", "optB88-vdW single point on a slab in our DFT code, with a search for lower electronic states, 2 runs (73 to 78 atoms): 58 to 141 s each on 16 vCPUs (AMD EPYC, Intel Xeon).", "RPBE single point on a slab in our DFT code, with a search for lower electronic states, 2 runs (73 to 78 atoms): 48 to 90 s each on 16 vCPUs (AMD EPYC, Intel Xeon).", "rev-vdW-DF2 force constants of an adsorbate by finite differences in our DFT code (78 atoms): 583 s on 16 vCPUs (Intel Xeon)."]}